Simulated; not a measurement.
{"formula": "Sc6CrRu5", "space_group": "Cmmm", "property": "relaxed structure and formation energy", "method": {"name": "r²SCAN", "program": "dft", "known_error": "On magnetic metals in our tests, it missed measured formation enthalpies by 0.08 eV per atom and volumes by 2% on average. Its competing phases and elements may have used any of our builds. Put on one zero, their energies agreed within 0.13 meV per atom in nine of ten, but about one magnetic run in fifty ended in another state."}, "notes": ["A learned potential took the relaxation's first steps, and DFT finished it. No distortion of lower symmetry was looked for, except any that an order of spins or orbitals brings, so the crystal may be unstable against one.", "The hull is built from a list of measured and predicted phases of these elements, in the same method. Most of those were relaxed by a learned potential and then loosely by DFT, which in a few left the potential's cell as it was.", "In our tests the cohesive energies of 22 transition metals missed by 0.4 eV per atom on average, and a compound carries its elements' errors in proportion.", "The states at the Fermi level are averaged over about 0.1 eV.", "A label such as Sc1 counts that element's sites, in the structure's order.", "Our list of phases has no other structure of this formula, so none was compared.", "r²SCAN puts the magnetic metals Cr, Fe and Co too low in energy beside many of their compounds, so one that has been made can seem unstable, most of all where that element is among its competing phases. In our tests, the formation energies of CoSb, Co₂P, Zr₂Co, HfCo₂, FeGe, FeSi and Cr₃Si lay about 0.1 to 0.2 eV per atom above measured ones, but those of Pt's alloys with Cr or Fe (CrPt₃, FePt, FePt₃ and Fe₃Pt) lay about as far below.", "r²SCAN can give a metal moments that are too large, or that the real one lacks, and can choose the wrong order."], "structure": {"cell": {"a": 4.536, "b": 13.659, "c": 6.464}, "sites": [["Sc", "4k", 0, 0, 0.263], ["Sc", "8n", 0, 0.3287, 0.2554], ["Cr", "2b", 0.5, 0, 0], ["Ru", "2c", 0.5, 0, 0.5], ["Ru", "4i", 0, 0.1616, 0], ["Ru", "4j", 0, 0.1666, 0.5]], "relaxed_in": "r²SCAN", "before_relaxation": {"source": "a calculated one from the Alexandria database", "space_group": "Cmmm", "cell": {"a": 4.551, "b": 13.697, "c": 6.494}, "sites": [["Sc", "4k", 0, 0, 0.2619], ["Sc", "8n", 0, 0.3286, 0.2542], ["Cr", "2b", 0.5, 0, 0], ["Ru", "2c", 0.5, 0, 0.5], ["Ru", "4i", 0, 0.1608, 0], ["Ru", "4j", 0, 0.1667, 0.5]]}}, "values": {"formation_energy_eV_per_atom": -0.501, "energy_above_hull_meV_per_atom": 16, "cohesive_energy_eV_per_atom": 5.43, "band_gap_eV": 0.0, "states_at_fermi_level_per_eV_per_atom": 0.51, "unenhanced_sommerfeld_coefficient_mJ_per_K2_per_mol_of_atoms": 1.2, "density_g_per_cm3": 6.86, "volume_Å3_per_atom": 16.69, "magnetic_order": "antiferromagnetic", "kind_of_order_is_decided_in_this_method": true, "net_moment_μB_per_formula_unit": 0.0, "dimensions_of_bonding": 3, "is_polar": false, "nearest_neighbours_Å": {"Sc–Ru": 2.72, "Sc–Cr": 2.83}, "neighbours": {"Sc1": "6 Ru (4 at 2.74 and 2 at 2.79 Å), 2 Cr at 2.83 Å and 6 Sc (1 at 3.06, 4 at 3.26 and 1 at 3.40 Å)", "Sc2": "7 Ru at 2.72 to 2.82 Å, 1 Cr at 2.86 Å and 6 Sc at 3.13 to 3.30 Å", "Cr": "8 Sc (4 at 2.83 and 4 at 2.86 Å) and 6 Ru (4 at 3.16 and 2 at 3.23 Å)", "Ru1": "8 Sc (4 at 2.74 and 4 at 2.82 Å), 4 Ru at 3.21 Å and 2 Cr at 3.23 Å", "Ru2": "8 Sc (2 at 2.79, 4 at 2.81 and 2 at 2.82 Å), 2 Cr at 3.16 Å and 4 Ru (2 at 3.23 and 2 at 3.31 Å)", "Ru3": "8 Sc (2 at 2.72, 2 at 2.74 and 4 at 2.77 Å) and 6 Ru (4 at 3.21 and 2 at 3.23 Å)"}, "lowest_mixture_of_other_formulas": [{"formula": "Sc5Ru4", "space_group": "I4/mmm", "share_of_atoms": 0.75, "formation_energy_eV_per_atom": -0.565, "structure_is_from": "our own calculations"}, {"formula": "ScRu", "space_group": "Pm-3m", "share_of_atoms": 0.167, "formation_energy_eV_per_atom": -0.559, "structure_is_from": "the Materials Project"}, {"formula": "Cr", "share_of_atoms": 0.083}], "energy_above_that_mixture_meV_per_atom": 16}, "notes_on_the_results": {"notes": ["The formation energy is relative to hcp Sc (ferromagnetic in r²SCAN, unlike the real metal; the moments lower that metal by about 40 meV per Sc atom), antiferromagnetic bcc Cr and hcp Ru."]}, "run_times": {"relaxation_and_ground_state": ["The learned potential PET-OMat, first guess at the structure, which DFT may not use (12 atoms): 7 s on 4 vCPUs (Intel Xeon).", "r²SCAN single point (12 atoms, 48 k-points, spin-polarised): 18 s on 4 vCPUs (AMD EPYC).", "r²SCAN single point, 11 runs (spin-polarised): from 9 s (12 atoms, 216 k-points, light settings) to 43 s (24 atoms, 216 k-points) on 16 vCPUs (AMD EPYC), summing to 4.0 min.", "r²SCAN relaxation, 2 runs (spin-polarised, 4 steps): 23 s (12 atoms, 192 k-points) and 36 s (24 atoms, 96 k-points) on 16 vCPUs (AMD EPYC).", "r²SCAN single point with band energies (24 atoms, 216 k-points, bands at 130 k-points, spin-polarised): 90 s on 16 vCPUs (AMD EPYC).", "Together these used 1.8 vCPU-hours."]}}